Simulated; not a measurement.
{"formula": "BaBiO3", "space_group": "C2/m", "property": "Seebeck coefficient against doping and temperature", "of": {"carriers": "holes"}, "method": {"name": "Boltzmann equation at a constant relaxation time, on HSE06's bands with spin–orbit coupling, as our own script fitted them to its levels and r²SCAN's", "program": "The DFT code and BoltzTraP2 26.3.1", "known_error": "In our tests on 16 doped crystals with gaps under 1 eV in r²SCAN, it missed 66 measured coefficients by 20 μV/K in the median, and nine in ten by under 70."}, "notes": ["BoltzTraP2 interpolated the bands from 639 k-points that symmetry leaves distinct, and misses further points near the edges by about 1 meV.", "Each mass is that of one parabolic band with as many holes and the same conductivity or Seebeck coefficient. Those are of the holes alone, and count the undoped crystal's own among them.", "The values without an axis are for grains of all orientations side by side. In so low a symmetry the axes are the conductivity's principal ones, which are found anew at each doping and temperature.", "While one sign of carrier conducts, the coefficient depends on how the relaxation time changes with energy, and not on its length. The second set of values has scattering in proportion to the density of states, which in doped crystals missed measurements by more, nearly always falling short, and sometimes had the wrong sign.", "The highest power factor is sought among the dopings of 10¹⁷ to 10²¹ per cm³ that give the coefficient the carriers' own sign, and leave the Fermi level within 0.5 eV of the gap.", "Doping only moves the Fermi level in the static crystal's bands, which is crude at 10²¹ per cm³. Phonon drag and polarons are left out, and whether the crystal can be so doped or so heated isn't calculated."], "caution": "Some of these results are doubtful; see the notes after them.", "structure": {"cell": {"a": 10.641, "b": 6.15, "c": 6.207, "beta": 125.33}, "sites": [["Ba", "4i", 0.2489, 0, 0.7425], ["Bi", "2a", 0, 0, 0], ["Bi", "2d", 0, 0.5, 0.5], ["O", "4i", 0.2606, 0, 0.1886], ["O", "8j", 0.0396, 0.2577, 0.3011]], "relaxed_in": "r²SCAN", "starting_structure": "a measured one from the Crystallography Open Database"}, "values": {"net_doping_per_cm3": [1e+18, 1e+19, 1e+20, 1e+21], "seebeck_coefficient_microvolt_per_K": {"300 K": [624, 425, 228, 62], "600 K": [532, 489, 293, 102], "900 K": [-52, 359, 324, 129]}, "seebeck_coefficient_with_scattering_by_density_of_states_microvolt_per_K": {"300 K": [610, 412, 215, 64], "600 K": [-209, 452, 286, 108], "900 K": [-317, -133, 306, 137]}, "seebeck_coefficient_by_axis_microvolt_per_K": {"best conducting": {"300 K": [616, 418, 220, 51], "600 K": [517, 477, 280, 92], "900 K": [-68, 342, 313, 120]}, "second": {"300 K": [616, 418, 220, 51], "600 K": [578, 477, 281, 92], "900 K": [46, 396, 312, 119]}, "third": {"300 K": [726, 527, 324, 99], "600 K": [453, 561, 363, 136], "900 K": [-147, 324, 371, 156]}}, "conductivity_over_relaxation_time_1e18_per_ohm_m_s": {"300 K": [0.048, 0.48, 4.8, 46], "600 K": [0.056, 0.47, 4.7, 46], "900 K": [0.42, 0.58, 4.6, 44]}, "conductivity_over_relaxation_time_by_axis_1e18_per_ohm_m_s": {"best conducting": {"300 K": [0.068, 0.68, 6.7, 55], "600 K": [0.071, 0.61, 6.0, 52], "900 K": [0.53, 0.71, 5.5, 50]}, "second": {"300 K": [0.067, 0.67, 6.6, 54], "600 K": [0.069, 0.6, 5.9, 52], "900 K": [0.41, 0.67, 5.5, 50]}, "third": {"300 K": [0.0099, 0.1, 1.1, 30], "600 K": [0.027, 0.2, 2.1, 32], "900 K": [0.33, 0.37, 2.7, 34]}}, "undoped_seebeck_coefficient_microvolt_per_K": {"600 K": -171, "900 K": -119}, "undoped_seebeck_coefficient_with_scattering_by_density_of_states_microvolt_per_K": {"600 K": -471, "900 K": -317}, "undoped_seebeck_coefficient_by_axis_microvolt_per_K": {"best conducting": {"600 K": -192, "900 K": -132}, "second": {"600 K": -10, "900 K": -29}, "third": {"600 K": -330, "900 K": -204}}, "undoped_conductivity_over_relaxation_time_1e18_per_ohm_m_s": {"600 K": 0.038, "900 K": 0.44}, "undoped_conductivity_over_relaxation_time_by_axis_1e18_per_ohm_m_s": {"best conducting": {"600 K": 0.05, "900 K": 0.56}, "second": {"600 K": 0.034, "900 K": 0.41}, "third": {"600 K": 0.028, "900 K": 0.36}}, "undoped_carriers_of_each_sign_per_cm3": {"600 K": 2.4e+17, "900 K": 3e+18}, "fermi_level_below_the_valence_band_top_eV": {"300 K": [-0.13, -0.07, -0.01, 0.13], "600 K": [-0.3, -0.19, -0.06, 0.12], "900 K": [-0.4, -0.31, -0.13, 0.11]}, "conductivity_mass_in_electron_masses": {"300 K": [0.59, 0.59, 0.59, 0.61], "600 K": [0.6, 0.6, 0.6, 0.62], "900 K": [0.61, 0.61, 0.61, 0.63]}, "seebeck_mass_in_electron_masses": {"300 K": [2.7, 2.7, 2.6, 2.1], "600 K": [2.3, 2.3, 2.2, 1.9], "900 K": [2.0, 2.0, 1.9, 1.6]}, "highest_power_factor_over_relaxation_time_1e10_W_per_m_K2_s": {"300 K": 28, "600 K": 58, "900 K": 80}, "doping_at_that_power_factor_per_cm3": {"300 K": 2e+20, "600 K": 4e+20, "900 K": 6e+20}, "seebeck_coefficient_at_that_power_factor_microvolt_per_K": {"300 K": 159, "600 K": 167, "900 K": 174}, "gap_of_these_bands_eV": 0.59}, "ground_state": {"method": "r²SCAN", "program": "dft", "energy_above_hull_meV_per_atom": 0, "magnetic_order": "none"}, "notes_on_the_results": {"notes": ["The bands are r²SCAN's, corrected by a fit to HSE06's own levels at 51 k-points. Near the edges the fit misses a point that is left out of it by about 2 meV, on average.", "The bands have a gap of 0.59 eV, against a gap of 0.22 eV in r²SCAN with spin–orbit coupling.", "Within 0.3 eV of their top, the valence bands have maxima at the zone-boundary point k = (0.5, 0.5, −0.5) (one valley). Here k is in the reciprocal axes of the conventional cell. Valleys with a barrier of under 15 meV between them count as one.", "The undoped crystal's own electrons and holes change the coefficient by 10 μV/K or more up to 10¹⁸ per cm³ at 600 K and up to 10¹⁹ at 900 K, and the second set's often at heavier doping and lower temperature too. Those values, of which some even have their sign reversed, hang on the gap, and on giving electrons and holes the same relaxation time.", "The undoped values hang on the gap, and the coefficient above all on the assumption that electrons and holes have the same relaxation time. At 300 K the gap is too wide for the sums to give them.", "The remaining notes are on the crystal's structure and ground state.", "In r²SCAN, a gap as narrow as this crystal's is often half the real one, or less."]}, "run_times": {"this_property": ["r²SCAN+SOC single point with band energies, 10 runs (10 atoms, 5×5×5 k-mesh): from 13 s (bands at 10 k-points) to 96 s (bands at 147 k-points) on 16 vCPUs (AMD EPYC), summing to 7.2 min.", "Gaussian-process model of a hybrid's correction to the bands, 3 runs: 1 s each on 4 vCPUs (Intel Xeon), summing to 3 s.", "HSE06+SOC single point with band energies, 2 runs (10 atoms, 3×3×3 k-mesh, light settings): 6.5 min (bands at 18 k-points) and 8.7 min (bands at 23 k-points) on 16 vCPUs (AMD EPYC).", "BoltzTraP2, band interpolation and Boltzmann transport (10 atoms, 2 bands, 639 irreducible k-points): 24 s on 4 vCPUs (Intel Xeon).", "BoltzTraP2, band interpolation and search for valleys (10 atoms, 2 bands, 639 irreducible k-points): 22 s on 4 vCPUs (Intel Xeon).", "Together these used 6.0 vCPU-hours."]}}